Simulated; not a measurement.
{"formula": "Ba4Ga2O7", "space_group": "P2_1/c", "property": "effective masses", "method": {"name": "r²SCAN without spin–orbit coupling or phonons, as the bare bands' conductivity masses, averaged over each edge's carriers at 300 K", "program": "The DFT code and BoltzTraP2 26.3.1", "known_error": "We have no test on bands as narrow as its holes', whose masses depend strongly on the functional, and whose real carriers often hop as small polarons, while in our tests the electrons' masses of 12 semiconductors were 8% off HSE06's."}, "notes": ["A carrier's mass is the harmonic mean over directions.", "The distance to the next band is the least at one k-point, among the states within 0.1 eV of the edge.", "Coordinates of k are in the reciprocal axes of the conventional cell.", "The remaining notes are on the crystal's structure and ground state.", "The gap in r²SCAN is typically 20 to 30% too narrow, by our tests."], "structure": {"cell": {"a": 17.72, "b": 10.683, "c": 7.293, "beta": 98.77}, "sites": [["Ba", "4e", 0.0773, 0.0841, 0.6754], ["Ba", "4e", 0.0964, 0.7144, 0.5066], ["Ba", "4e", 0.2452, 0.2142, 0.9566], ["Ba", "4e", 0.2503, 0.5452, 0.7945], ["Ba", "4e", 0.4043, 0.7365, 0.5486], ["Ba", "4e", 0.4194, 0.1044, 0.6696], ["Ga", "4e", 0.0661, 0.0737, 0.2036], ["Ga", "4e", 0.2652, 0.5599, 0.299], ["Ga", "4e", 0.4106, 0.071, 0.187], ["O", "2a", 0, 0, 0], ["O", "4e", 0.0064, 0.6559, 0.1816], ["O", "4e", 0.1001, 0.5682, 0.8381], ["O", "4e", 0.1418, 0.1848, 0.1793], ["O", "4e", 0.1827, 0.5344, 0.4186], ["O", "4e", 0.2609, 0.0613, 0.6176], ["O", "4e", 0.2842, 0.7196, 0.2319], ["O", "4e", 0.3445, 0.1773, 0.2837], ["O", "4e", 0.3524, 0.0023, 0.9682], ["O", "4e", 0.4254, 0.5638, 0.8481], ["O", "4e", 0.4946, 0.1603, 0.1497]], "relaxed_in": "r²SCAN", "starting_structure": "a measured one from the Crystallography Open Database"}, "values": {"electron_mass_mₑ": 0.43, "electron_masses_by_direction_mₑ": {"at 30° from [101]": 0.41, "along b": 0.44, "at 16° from [10−1]": 0.45}, "electron_density_of_states_mass_mₑ": 0.42, "effective_density_of_conduction_states_at_300_K_per_cm3": 6.8e+18, "conduction_bottom_at": "Γ", "distance_to_the_next_conduction_band_eV": 0.46, "hole_mass_mₑ": 7.9, "hole_masses_by_direction_mₑ": {"at 25° from [10−1]": 4.7, "along b": 9.6, "at 21° from [101]": 17}, "hole_density_of_states_mass_mₑ": 7.3, "effective_density_of_valence_states_at_300_K_per_cm3": 4.9e+20, "valence_top_at": "near k = (0.16, 0, −0.16)", "distance_to_the_next_valence_band_eV": 0.0}, "ground_state": {"method": "r²SCAN", "program": "dft", "energy_above_hull_meV_per_atom": 0, "magnetic_order": "none"}, "run_times": {"this_property": ["r²SCAN single point with band energies, 7 runs (78 atoms, 12 k-points): from 23 s (bands at 1 k-point) to 8.7 min (bands at 199 k-points) on 16 vCPUs (AMD EPYC), summing to 29 min.", "BoltzTraP2, band interpolation and Boltzmann transport (78 atoms, 32 bands, 349 irreducible k-points): 11 s on 4 vCPUs (AMD EPYC).", "Together these used 7.7 vCPU-hours."]}}